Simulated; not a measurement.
{"formula": "YZrIr", "space_group": "P-62m", "property": "orbital make-up of the electronic states", "method": {"name": "r²SCAN, with Löwdin's projections of the states", "program": "our DFT code", "known_error": "In our tests on 61 crystals, our DFT code and VASP agreed within 0.05 eV on a centre and 1 point on a share nine times in ten, but another choice of orbitals often changes a share by 10 to 60% of itself, and typically moves a centre by 0.1 eV, or by 0.3 for an early metal's d and 0.7 for a metal's p."}, "notes": ["Our DFT code projects the states on free atoms' orbitals, made orthogonal by Löwdin's method, and our own script averages over energy, so counts and shares are approximate.", "A shell's centre is the mean energy of the middle 80% of its filled states, over all its element's atoms, and its marks are the means around their 10% and 90% points. Its count includes its share of the bonds, so a formally empty shell has one too.", "Energies are from the Fermi level, and states are counted down to −12 eV, or −17 for Y 4d and Zr 4d. A shell may have gaps between its marks, so its centre is a mean and needn't be a level. Weight in a distant band can pull a mark far out, and the centre too.", "Densities of states are of both spins, and are converged to about 5%, except beside narrow peaks and in dips. Those at the Fermi level are averaged over about 0.1 eV, so beside a steep edge they take in its tail.", "The rest of the states lies in shells that aren't named, such as most elements' outer s, or in no orbital, as between the atoms. Most metals' empty p shells aren't projected on, so their neighbours' counts and shares take in part of that weight.", "The d shell of Y is wide enough to take in part of the neighbours' states, so its weight in the filled states and at the Fermi level can be too high.", "These states are calculated without spin–orbit coupling, which would split Ir 5d."], "caution": "The crystal's structure or ground state is in some doubt; see the notes after the results.", "values": {"filled_shells": {"Y 4d": {"electrons_per_atom": 2.0, "centre_eV": -2.14, "lower_mark_eV": -4.1, "upper_mark_eV": -0.2}, "Zr 4d": {"electrons_per_atom": 3.1, "centre_eV": -2.13, "lower_mark_eV": -4.1, "upper_mark_eV": -0.3}, "Ir 5d": {"electrons_per_atom": 8.0, "centre_eV": -2.91, "lower_mark_eV": -3.7, "upper_mark_eV": -2.1}}, "states_at_the_fermi_level_per_eV_per_atom": 0.91, "mean_states_per_eV_per_atom_in_ranges_from_the_fermi_level": {"−1.5 to 0 eV": 0.68, "−0.3 to 0 eV": 0.98, "0 to 0.3 eV": 0.86, "0 to 1.5 eV": 0.97}, "shares_at_the_fermi_level_percent": {"Zr 4d": 40, "Y 4d": 28, "Ir 5d": 10, "the rest": 22}, "states_at_the_fermi_level_per_eV_per_atom_of_its_element": {"Y 4d": 0.76, "Zr 4d": 1.08, "Ir 5d": 0.28}}, "structure": {"cell": {"a": 7.039, "c": 4.655}, "sites": [["Y", "3f", 0.417, 0, 0], ["Zr", "3g", 0.7433, 0, 0.5], ["Ir", "1a", 0, 0, 0], ["Ir", "2d", "1/3", "2/3", 0.5]], "relaxed_in": "r²SCAN", "starting_structure": "a calculated one from the Alexandria database"}, "ground_state": {"method": "r²SCAN", "program": "our DFT code", "energy_above_hull_meV_per_atom": 71, "magnetic_order": "none"}, "notes_on_the_results": {"notes": ["Within 1.5 eV of the Fermi level the density of states, per eV and atom and averaged over about 0.1 eV, is highest (1.74) at +1.45 eV. Within 1.5 eV of the Fermi level it is lowest (0.32) at −0.95 eV.", "The remaining notes are on the crystal's structure and ground state.", "The crystal lies 71 meV per atom above another structure of this formula, one built by analogy with a form of YIrSi, in space group Pnma."]}, "run_times": {"this_property": ["Our DFT code, r²SCAN single point with density of states (9 atoms, 288 k-points, 1,694-point k-mesh for the density of states): 26 s on 16 vCPUs (Intel Xeon)."]}}